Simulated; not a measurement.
{"series": "Guests making the same hops into vacancies of amorphous Ir₄₅Ta₅₅, in which only the guest changes", "guest": "Sb", "host": "amorphous Ir₄₅Ta₅₅", "what": "One Sb atom on a site of Ir or Ta, hopping into a vacancy of that site's element beside it. A real glass needn't diffuse by vacancies, which can close up, above all when it's warm.", "method": "Plane-wave PAW DFT in our DFT code, in neutral cells at the host's own lattice, with a Gaussian smearing of 0.1 eV and no vibrational terms. r²SCAN relaxed the atoms to about 0.025 eV/Å, and ran climbing-image elastic bands to 0.06, at the one k-point (¼, ¼, ¼) and without the program's default test that a top has only one unstable direction. Its energies are single points with a search for lower electronic states, on a shifted 2×2×2 mesh, with a smooth cutoff centred on 570 eV, and are extrapolated to no smearing. PBEsol and RPBE have the same structures, scaled to the host's volume in that functional, with no relaxation or search of their own, so a very low barrier can come out negative. They start from r²SCAN's state, or for a foreign guest from V to Ni afresh, with a moment on it.", "search": "The learned potential PET-MAD-S 1.6 tried 24 random vacancies, each with up to three of its nearest like atoms. 20 stayed open at both ends of a hop with a barrier, and each took its easiest such hop. r²SCAN ran 12 of them for the host's own atom, and these are among those that it confirmed. So they aren't a fair sample of all its sites, and probably favour that atom over a guest. A guest starts from that atom's band. The potential also relaxed three bowed paths for it, and r²SCAN ran the lowest that went another way, if that was about as low. Other neighbours' hops, and the vacancy's way back round the guest, weren't tried.", "definitions": "The substitution energy is that of exchanging a host atom for the guest, with both elements as reservoirs. It and the binding count from any lower state to which the host relaxed once its atom was put back (host_settled_by_eV). A vacancy's formation energy is against its own element too. The binding is positive where the guest makes the vacancy cheaper to form. The barrier is the path's top over its start. The activation over the host's own atom is the guest's barrier, less that atom's on the same hop and less the binding. An element's reference is its crystal, relaxed in each functional: rhombohedral Sb; face-centred cubic Ir; body-centred cubic Ta. A rate is (kT/h) exp(−barrier/kT), with that prefactor assumed, for a guest that is already at the start. It ignores the hop back, and so is no rate of diffusion. Neighbours lie within 0.45 Å of the sum of the two covalent radii. Charges and volumes are Bader's, and are null where the program warned of unstable basins at or beside the guest, and for Be, whose charges proved erratic. Moments are Hirshfeld's, and in a host that is otherwise no magnet a small one on the cell alone may be an artefact. atoms_near lists those within 3.6 Å of the guest, by their x, y and z from it in Å. band is at the one k-point, and gives each image's distance of the guest from its start in Å, and its energy in eV. Of the other bands, an unfinished one was usually stopped as too high, so its top is no saddle, and one to no well ends under 0.05 eV below its top. band's_warnings are the program's own codes. estimated_change_at_a_relaxed_volume_eV comes from the pressures and the bulk modulus, and isn't included in any value.", "lab_check": "This missed its check. In 14 cases in glasses of metals alone, changes between guests in the main method's mean activation over the host's own atom were set against those in measured activation energies of diffusion (Hahn et al., 1987; Dörner and Mehrer, 1991; Sharma et al., 1994; Faupel et al., 2003). They were off by a mean of 0.28 eV, or 99% of their measured size, and 3 of the 6 over 0.3 eV had the right sign. No barrier, binding, substitution energy or vacancy's energy was checked by itself.", "known_errors": "Sites differ, and one guest's barriers in one host scatter by a median 60% of their mean. A missed path leaves a barrier too high. Twice as many bowed paths from another seed moved 48 barriers by a mean of 0.000 eV (0.0% of their mean size). Going from the one k-point to the mesh moved 1309 barriers of voids and vacancies by a mean of 0.05 eV (5% of their mean size), and a 3×3×3 mesh then moved 16 voids' barriers by a mean of 0.02 eV (1% of their mean size). VASP's r²SCAN, on the same structures, differed from 23 barriers by a mean of 0.005 eV (0.5% of their mean size). The test of a top's order left 13 voids' barriers unchanged, 12 of them in metallic glasses. Three more, in trial cells of nitrides, gave no comparison, as the repeat found a lower start. No larger cell was tried.", "the_host": {"cells": "3 periodic cells with no surface, chosen from four or five for a low energy and no strong Bragg peak, though so small a cell can be partly ordered or demixed. Learned potentials quenched them from the melt (NEP89, under 1 GPa, at about 40 and 100 K/ps; PET-MAD-S 1.6 at about 70 K/ps). The learned PET-MAD-S 1.6 annealed each briefly and kept whichever of 630 or more local disturbances, swaps of unlike atoms among them, lowered it, and r²SCAN relaxed it to about zero stress. Such a glass can still settle further, and a deposited film can be more porous, less pure or crystalline.", "atoms_in_a_cell": {"Ir": 45, "Ta": 55}, "in_r²SCAN_without_spin": {"density_g_cm3": 18.39, "one_cell's_rough_bulk_modulus_GPa": 260, "states_at_the_Fermi_level_per_eV_and_atom": 0.63, "mean_Bader_charges_e": {"Ir": -1.43, "Ta": 1.17}}}, "over_the_hops": {"on_Ir_sites": {"substitution_energy_eV": {"count": 2, "mean": {"r²SCAN": 1.73, "PBEsol": 1.48, "RPBE": 1.71}, "r²SCAN's_range": [1.27, 2.2], "r²SCAN's_standard_error": 0.46, "methods'_agreement_beyond_0.05_eV": {"on_each_member's_sign": {"agree": 2, "disagree": 0}, "on_each_pair's_order": {"agree": 1, "disagree": 0}}}, "binding_to_the_vacancy_eV": {"count": 2, "mean": {"r²SCAN": 0.3, "PBEsol": 0.27, "RPBE": 0.3}, "r²SCAN's_range": [0.14, 0.46], "r²SCAN's_standard_error": 0.16, "methods'_agreement_beyond_0.05_eV": {"on_each_member's_sign": {"agree": 2, "disagree": 0}, "on_each_pair's_order": {"agree": 1, "disagree": 0}}}, "barrier_eV": {"count": 2, "mean": {"r²SCAN": 0.39, "PBEsol": 0.39, "RPBE": 0.33}, "r²SCAN's_range": [0.32, 0.45], "r²SCAN's_standard_error": 0.06, "methods'_agreement_beyond_0.05_eV": {"on_each_member's_sign": {"agree": 2, "disagree": 0}, "on_each_pair's_order": {"agree": 1, "disagree": 0}}}, "activation_over_the_host's_own_atom_eV": {"count": 2, "mean": {"r²SCAN": -0.97, "PBEsol": -1.03, "RPBE": -0.95}, "r²SCAN's_range": [-1.45, -0.5], "r²SCAN's_standard_error": 0.47, "methods'_agreement_beyond_0.05_eV": {"on_each_member's_sign": {"agree": 2, "disagree": 0}, "on_each_pair's_order": {"agree": 1, "disagree": 0}}}}, "on_Ta_sites": {"substitution_energy_eV": {"count": 2, "mean": {"r²SCAN": 1.07, "PBEsol": 0.91, "RPBE": 1.13}, "r²SCAN's_range": [0.81, 1.32], "r²SCAN's_standard_error": 0.26, "methods'_agreement_beyond_0.05_eV": {"on_each_member's_sign": {"agree": 2, "disagree": 0}, "on_each_pair's_order": {"agree": 1, "disagree": 0}}}, "binding_to_the_vacancy_eV": {"count": 2, "mean": {"r²SCAN": 0.44, "PBEsol": 0.48, "RPBE": 0.45}, "r²SCAN's_range": [0.35, 0.53], "r²SCAN's_standard_error": 0.09, "methods'_agreement_beyond_0.05_eV": {"on_each_member's_sign": {"agree": 2, "disagree": 0}, "on_each_pair's_order": {"agree": 1, "disagree": 0}}}, "barrier_eV": {"count": 2, "mean": {"r²SCAN": 0.12, "PBEsol": 0.06, "RPBE": 0.08}, "r²SCAN's_range": [0.11, 0.12], "r²SCAN's_standard_error": 0.0, "methods'_agreement_beyond_0.05_eV": {"on_each_member's_sign": {"agree": 1, "disagree": 0, "too_close_to_tell": 1}, "on_each_pair's_order": {"agree": 0, "disagree": 0, "too_close_to_tell": 1}}}, "activation_over_the_host's_own_atom_eV": {"count": 2, "mean": {"r²SCAN": -0.87, "PBEsol": -0.87, "RPBE": -0.88}, "r²SCAN's_range": [-1.22, -0.53], "r²SCAN's_standard_error": 0.35, "methods'_agreement_beyond_0.05_eV": {"on_each_member's_sign": {"agree": 2, "disagree": 0}, "on_each_pair's_order": {"agree": 1, "disagree": 0}}}}}, "hops": [{"hop": 1, "cell": 1, "between_sites_of": "Ta", "barrier_eV": {"r²SCAN": 0.12, "PBEsol": 0.09, "RPBE": 0.09}, "end_over_start_eV": {"r²SCAN": 0.05, "PBEsol": 0.03, "RPBE": 0.08}, "substitution_energy_eV": {"r²SCAN": 0.81, "PBEsol": 0.72, "RPBE": 0.89}, "binding_to_the_vacancy_eV": {"r²SCAN": 0.35, "PBEsol": 0.43, "RPBE": 0.39}, "activation_over_the_host's_own_atom_eV": {"r²SCAN": -0.53, "PBEsol": -0.56, "RPBE": -0.57}, "barrier_of_the_host's_own_atom_eV": {"r²SCAN": 0.3, "PBEsol": 0.21, "RPBE": 0.27}, "vacancy's_formation_energy_with_no_guest_eV": {"r²SCAN": 1.76, "PBEsol": 1.9, "RPBE": 1.63}, "log10_of_the_hop's_rate_per_s": {"100 °C": {"r²SCAN": 11.3, "PBEsol": 11.7, "RPBE": 11.7, "spread": 0.4}, "400 °C": {"r²SCAN": 12.3, "PBEsol": 12.5, "RPBE": 12.5, "spread": 0.2}}, "in_r²SCAN": {"with_no_vacancy": {"distance_from_the_site_Å": 0.1, "neighbours": {"Ir": {"count": 5, "shortest_Å": 2.62, "mean_Å": 2.71}, "Ta": {"count": 6, "shortest_Å": 2.76, "mean_Å": 2.95}}, "charge_e": -0.06, "volume_Å³": 17.8, "moment_μB": 0.0}, "at_the_start": {"neighbours": {"Ir": {"count": 5, "shortest_Å": 2.59, "mean_Å": 2.8}, "Ta": {"count": 4, "shortest_Å": 2.82, "mean_Å": 3.07}}, "charge_e": 0.23, "volume_Å³": 20.2, "moment_μB": 0.0, "atoms_near": "Ir 1.19 1.93 -1.25; Ir -0.32 1.71 2.13; Ir 1.48 -2.28 -0.50; Ta -1.46 -2.23 0.91; Ir -1.36 2.53 -0.50; Ta -2.77 0.38 0.86; Ir -0.22 -0.94 2.84; Ta 3.00 0.13 -0.60; Ir 2.30 2.05 1.16; Ta -0.95 -2.76 -1.87"}, "at_the_top": {"neighbours": {"Ir": {"count": 5, "shortest_Å": 2.58, "mean_Å": 2.91}, "Ta": {"count": 4, "shortest_Å": 2.85, "mean_Å": 3.04}}, "charge_e": 0.2, "volume_Å³": 20.7, "moment_μB": 0.0, "atoms_near": "Ir 1.52 1.98 -0.62; Ir 1.84 -2.11 0.14; Ir -1.03 2.65 0.09; Ta -1.08 -2.13 1.54; Ta -2.40 0.45 1.59; Ta -0.59 -2.71 -1.27; Ir -2.71 -1.28 -0.61; Ir 0.03 1.77 2.72; Ta 3.32 0.21 0.01; Ir -0.15 2.18 -2.61; Ir -2.78 1.31 -1.50; Ir 0.14 -0.85 3.43"}, "moving_most_across_the_top": "the guest", "at_the_end": {"neighbours": {"Ir": {"count": 7, "shortest_Å": 2.61, "mean_Å": 2.92}, "Ta": {"count": 4, "shortest_Å": 2.95, "mean_Å": 3.07}}, "charge_e": 0.27, "volume_Å³": 19.8, "moment_μB": 0.0}, "jump_Å": 1.2, "neighbours_left_behind": 2, "other_atoms_that_moved_over_1_Å": [], "band": [[0.0, 0.0], [0.2, 0.03], [0.6, 0.11], [0.7, 0.12], [0.9, 0.1], [1.2, 0.05], [1.2, 0.03]], "moved_with_spin": false, "rise_in_the_cell's_pressure_from_start_to_top_GPa": -0.13, "estimated_change_at_a_relaxed_volume_eV": {"barrier": -0.01}}}, {"hop": 2, "cell": 1, "between_sites_of": "Ta", "barrier_eV": {"r²SCAN": 0.11, "PBEsol": 0.02, "RPBE": 0.07}, "end_over_start_eV": {"r²SCAN": -0.12, "PBEsol": -0.21, "RPBE": -0.14}, "substitution_energy_eV": {"r²SCAN": 1.32, "PBEsol": 1.1, "RPBE": 1.36}, "binding_to_the_vacancy_eV": {"r²SCAN": 0.53, "PBEsol": 0.53, "RPBE": 0.52}, "activation_over_the_host's_own_atom_eV": {"r²SCAN": -1.22, "PBEsol": -1.19, "RPBE": -1.2}, "barrier_of_the_host's_own_atom_eV": {"r²SCAN": 0.8, "PBEsol": 0.68, "RPBE": 0.75}, "vacancy's_formation_energy_with_no_guest_eV": {"r²SCAN": 2.48, "PBEsol": 2.58, "RPBE": 2.29}, "log10_of_the_hop's_rate_per_s": {"100 °C": {"r²SCAN": 11.4, "PBEsol": 12.6, "RPBE": 12.0, "spread": 1.2}, "400 °C": {"r²SCAN": 12.3, "PBEsol": 13.0, "RPBE": 12.6, "spread": 0.7}}, "in_r²SCAN": {"with_no_vacancy": {"distance_from_the_site_Å": 0.1, "neighbours": {"Ir": {"count": 4, "shortest_Å": 2.7, "mean_Å": 2.85}, "Ta": {"count": 8, "shortest_Å": 2.76, "mean_Å": 2.92}}, "charge_e": -0.43, "volume_Å³": 19.2, "moment_μB": 0.0}, "at_the_start": {"neighbours": {"Ir": {"count": 4, "shortest_Å": 2.66, "mean_Å": 2.8}, "Ta": {"count": 7, "shortest_Å": 2.79, "mean_Å": 3.06}}, "charge_e": -0.07, "volume_Å³": 21.2, "moment_μB": 0.0, "atoms_near": "Ir 2.16 -0.59 -1.44; Ir -0.41 -0.93 2.51; Ta -1.81 1.78 -1.16; Ta 2.08 -1.57 1.25; Ir -0.43 -0.35 -2.85; Ir -1.15 1.88 1.93; Ta -2.76 -0.01 1.13; Ta 0.72 2.89 0.52; Ta 2.88 1.24 0.40; Ta 1.07 2.04 -2.22; Ta 1.46 1.02 2.84"}, "at_the_top": {"neighbours": {"Ir": {"count": 3, "shortest_Å": 2.72, "mean_Å": 2.73}, "Ta": {"count": 4, "shortest_Å": 2.86, "mean_Å": 2.96}}, "charge_e": -0.01, "volume_Å³": 22.0, "moment_μB": 0.0, "atoms_near": "Ir 2.39 0.36 -1.23; Ir 0.04 -0.29 2.72; Ir -0.13 0.35 -2.72; Ta -2.44 0.68 1.33; Ta 2.46 -0.78 1.31; Ta -1.38 2.47 -0.92; Ta -2.62 -0.45 -1.61; Ir -0.67 2.46 2.06; Ir 1.53 -3.12 0.04; Ta 1.23 3.32 0.64"}, "moving_most_across_the_top": "the guest", "at_the_end": {"neighbours": {"Ir": {"count": 5, "shortest_Å": 2.77, "mean_Å": 2.94}, "Ta": {"count": 7, "shortest_Å": 2.94, "mean_Å": 3.24}}, "charge_e": 0.07, "volume_Å³": 21.4, "moment_μB": 0.0}, "jump_Å": 1.69, "neighbours_left_behind": 5, "other_atoms_that_moved_over_1_Å": [], "band": [[0.0, 0.0], [0.1, 0.01], [0.3, 0.04], [0.8, 0.07], [1.0, 0.04], [1.5, -0.13], [1.7, -0.17]], "moved_with_spin": false, "rise_in_the_cell's_pressure_from_start_to_top_GPa": -0.33, "estimated_change_at_a_relaxed_volume_eV": {"barrier": -0.01}}}, {"hop": 3, "cell": 2, "between_sites_of": "Ir", "barrier_eV": {"r²SCAN": 0.32, "PBEsol": 0.32, "RPBE": 0.26}, "end_over_start_eV": {"r²SCAN": -0.78, "PBEsol": -0.59, "RPBE": -0.68}, "substitution_energy_eV": {"r²SCAN": 2.2, "PBEsol": 1.91, "RPBE": 2.12}, "binding_to_the_vacancy_eV": {"r²SCAN": 0.46, "PBEsol": 0.37, "RPBE": 0.47}, "activation_over_the_host's_own_atom_eV": {"r²SCAN": -1.45, "PBEsol": -1.49, "RPBE": -1.4}, "barrier_of_the_host's_own_atom_eV": {"r²SCAN": 1.31, "PBEsol": 1.44, "RPBE": 1.19}, "vacancy's_formation_energy_with_no_guest_eV": {"r²SCAN": 3.1, "PBEsol": 3.02, "RPBE": 2.92}, "log10_of_the_hop's_rate_per_s": {"100 °C": {"r²SCAN": 8.5, "PBEsol": 8.5, "RPBE": 9.4, "spread": 0.9}, "400 °C": {"r²SCAN": 10.7, "PBEsol": 10.7, "RPBE": 11.2, "spread": 0.5}}, "in_r²SCAN": {"with_no_vacancy": {"distance_from_the_site_Å": 0.1, "neighbours": {"Ir": {"count": 6, "shortest_Å": 2.64, "mean_Å": 2.82}, "Ta": {"count": 6, "shortest_Å": 2.8, "mean_Å": 2.89}}, "charge_e": -0.08, "volume_Å³": 17.6, "moment_μB": 0.0}, "at_the_start": {"neighbours": {"Ir": {"count": 3, "shortest_Å": 2.69, "mean_Å": 2.77}, "Ta": {"count": 6, "shortest_Å": 2.75, "mean_Å": 2.9}}, "charge_e": -0.45, "volume_Å³": 21.8, "moment_μB": 0.0, "atoms_near": "Ir -2.16 -1.46 0.66; Ir 0.87 2.41 0.94; Ta 2.49 -0.41 1.08; Ta 0.55 -2.74 -0.16; Ta 0.75 2.10 -1.72; Ta -1.50 -0.66 -2.34; Ir -0.25 -1.57 2.42; Ta -2.84 0.99 0.21; Ta 0.56 0.77 3.01; Ir -1.42 3.19 -0.39"}, "at_the_top": {"neighbours": {"Ir": {"count": 2, "shortest_Å": 2.97, "mean_Å": 3.07}, "Ta": {"count": 7, "shortest_Å": 2.72, "mean_Å": 3.03}}, "charge_e": -0.53, "volume_Å³": 23.1, "moment_μB": 0.0, "atoms_near": "Ta 0.30 2.51 -1.00; Ta 0.10 -2.65 0.69; Ta 1.97 -0.35 1.88; Ta -2.14 -0.63 -1.63; Ir 0.39 2.45 1.64; Ir -2.54 -1.35 1.31; Ir 2.31 1.26 -1.94; Ta 2.29 -1.47 -1.86; Ta 0.14 0.13 -3.44; Ta -3.23 1.07 0.91; Ir -0.77 -1.51 3.16"}, "moving_most_across_the_top": "the guest", "at_the_end": {"neighbours": {"Ir": {"count": 1, "shortest_Å": 2.87, "mean_Å": 2.87}, "Ta": {"count": 9, "shortest_Å": 2.74, "mean_Å": 2.9}}, "charge_e": -1.02, "volume_Å³": 23.5, "moment_μB": 0.0}, "jump_Å": 2.11, "neighbours_left_behind": 5, "other_atoms_that_moved_over_1_Å": [], "band": [[0.0, 0.0], [0.2, 0.05], [0.5, 0.18], [0.9, 0.29], [1.4, 0.21], [1.7, 0.14], [1.9, 0.08], [2.0, -0.13], [2.1, -0.44], [2.1, -0.66], [2.1, -0.79]], "moved_with_spin": false, "rise_in_the_cell's_pressure_from_start_to_top_GPa": 0.16, "estimated_change_at_a_relaxed_volume_eV": {"barrier": 0.0}}}, {"hop": 4, "cell": 3, "between_sites_of": "Ir", "barrier_eV": {"r²SCAN": 0.45, "PBEsol": 0.45, "RPBE": 0.41}, "end_over_start_eV": {"r²SCAN": 0.04, "PBEsol": 0.07, "RPBE": 0.05}, "substitution_energy_eV": {"r²SCAN": 1.27, "PBEsol": 1.05, "RPBE": 1.3}, "binding_to_the_vacancy_eV": {"r²SCAN": 0.14, "PBEsol": 0.18, "RPBE": 0.14}, "activation_over_the_host's_own_atom_eV": {"r²SCAN": -0.5, "PBEsol": -0.57, "RPBE": -0.5}, "barrier_of_the_host's_own_atom_eV": {"r²SCAN": 0.81, "PBEsol": 0.84, "RPBE": 0.77}, "vacancy's_formation_energy_with_no_guest_eV": {"r²SCAN": 2.31, "PBEsol": 2.32, "RPBE": 2.15}, "log10_of_the_hop's_rate_per_s": {"100 °C": {"r²SCAN": 6.8, "PBEsol": 6.8, "RPBE": 7.4, "spread": 0.6}, "400 °C": {"r²SCAN": 9.7, "PBEsol": 9.8, "RPBE": 10.1, "spread": 0.4}}, "in_r²SCAN": {"with_no_vacancy": {"distance_from_the_site_Å": 0.2, "neighbours": {"Ir": {"count": 4, "shortest_Å": 2.59, "mean_Å": 2.82}, "Ta": {"count": 8, "shortest_Å": 2.83, "mean_Å": 3.07}}, "charge_e": -0.24, "volume_Å³": 19.9, "moment_μB": 0.0}, "at_the_start": {"neighbours": {"Ir": {"count": 2, "shortest_Å": 2.6, "mean_Å": 2.62}, "Ta": {"count": 8, "shortest_Å": 2.86, "mean_Å": 3.07}}, "charge_e": -0.4, "volume_Å³": 22.0, "moment_μB": 0.0, "atoms_near": "Ir -0.16 -0.60 2.53; Ir -1.04 -1.18 -2.13; Ta 1.75 1.64 1.56; Ta 0.48 1.05 -2.64; Ta -0.52 -2.79 0.50; Ta -1.08 2.08 1.75; Ta -2.16 1.50 -1.30; Ta 3.13 -0.59 -0.24; Ir 2.28 2.13 -0.99; Ta 0.06 3.40 -0.50; Ta -3.21 0.27 1.31"}, "at_the_top": {"neighbours": {"Ir": {"count": 2, "shortest_Å": 2.6, "mean_Å": 2.81}, "Ta": {"count": 7, "shortest_Å": 2.7, "mean_Å": 3.05}}, "charge_e": -0.31, "volume_Å³": 22.0, "moment_μB": 0.0, "atoms_near": "Ir -1.89 -0.12 -1.78; Ta -1.56 -1.88 1.14; Ta 2.68 0.38 0.20; Ta 1.26 -1.30 2.26; Ta -0.31 2.06 -2.17; Ir -1.03 0.48 2.81; Ta 0.98 2.07 1.99; Ir 2.11 1.02 -2.32; Ir 1.46 3.02 -0.45; Ta -0.94 -2.64 -2.09; Ta 1.00 -3.35 -0.10; Ta 1.85 -1.81 -2.42"}, "moving_most_across_the_top": "the guest", "at_the_end": {"neighbours": {"Ir": {"count": 2, "shortest_Å": 2.62, "mean_Å": 2.78}, "Ta": {"count": 7, "shortest_Å": 2.71, "mean_Å": 2.9}}, "charge_e": -0.47, "volume_Å³": 21.5, "moment_μB": 0.0}, "jump_Å": 2.16, "neighbours_left_behind": 6, "other_atoms_that_moved_over_1_Å": [], "band": [[0.0, 0.0], [0.2, 0.07], [0.6, 0.24], [1.0, 0.42], [1.3, 0.53], [1.9, 0.24], [2.2, 0.1]], "moved_with_spin": false, "rise_in_the_cell's_pressure_from_start_to_top_GPa": 0.2, "estimated_change_at_a_relaxed_volume_eV": {"barrier": 0.0}}}], "run_times": ["r²SCAN relaxations and elastic bands in our DFT code, for a hop into a vacancy, 3 runs (99 atoms): 33 to 50 s each on one H200.", "searches for lower electronic states, and single points in r²SCAN, PBEsol and RPBE, in our DFT code, 6 runs (99 to 100 atoms): 58 to 162 s each on one H200.", "a search for paths on the learned potential PET-MAD-S 1.6, 4 runs (99 atoms): 303 to 404 s each on 4 vCPUs (AMD EPYC, Intel Xeon).", "r²SCAN relaxations and elastic bands in our DFT code, for a hop into a vacancy, 5 runs (99 atoms): 38 to 69 s each on one H100.", "searches for lower electronic states, and single points in r²SCAN, PBEsol and RPBE, in our DFT code, 9 runs (99 to 100 atoms): 60 to 191 s each on one H100.", "r²SCAN relaxations in our DFT code, of a guest on the host's site, 4 runs (100 atoms): 412 to 654 s each on 8 vCPUs (AMD EPYC 9755, Intel Xeon Platinum 8488C).", "r²SCAN relaxation of an element's crystal in our DFT code, 3 runs (1 to 2 atoms): 9 to 57 s each on 8 vCPUs (AMD EPYC, Intel Xeon Platinum 8259CL).", "PBEsol relaxation of an element's crystal in our DFT code, 3 runs (1 to 2 atoms): 7 to 18 s each on 8 vCPUs (AMD EPYC, AMD EPYC 9755).", "RPBE relaxation of an element's crystal in our DFT code, 3 runs (1 to 2 atoms): 7 to 20 s each on 8 vCPUs (AMD EPYC, AMD EPYC 9755)."]}